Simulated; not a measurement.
{"film": "amorphous Ga₂O₃", "defect": "an oxygen vacancy", "series": "Oxygen vacancies in amorphous Ga₂O₃, from site to site", "method": "Plane-wave PAW DFT in our DFT code, at the one k-point (¼, ¼, ¼) and at the film's own fixed lattice. r²SCAN found the structures, with the middle of a smooth cutoff at 330 eV in the searches and then at 540 eV. HSE06, DD-PBE0 and HISS are single points at those structures, at 510 eV. DD-PBE0 has 1/ε∞ = 0.307 of exact exchange, by the film's calculated ε∞, and HISS is a double range-separated hybrid. An even number of electrons was relaxed without spin, and then tested for a lower magnetic state in r²SCAN, but in the hybrids only at saddles with a narrow gap. \"HSE06, relaxed\" is no single point, but has each structure converged again in HSE06. At each charge DFT relaxed starting structures about the site, and for a full shell that stayed there a learned potential proposed more. The lowest form at the site was taken, which needn't be the lowest in the cell. Where hops were searched, it then settled, step by step, into any lower minimum that it reaches with its electrons kept, either over less than 0.2 eV or, if that minimum is no hop away, by a way no higher than its lowest hop. Values are for the settled form unless they say otherwise. A vacancy lies at that O site of the perfect film which is left over when all O are matched to those by the least movement, so it can move while trapped electrons stay on some of the same metals. An ionised one often settles at another site, and its main level then includes that move. Annealing, which wasn't done, would let an ionised one find lower sites and the glass close up further about it, and so raise its levels. A formation energy has the Fermi level at the conduction edge, counts O from ½O₂ and H from ½H₂ at rest, and has Kumagai and Oba's correction for a charge's images. A level (q/q′) is the Fermi level at which those charges tie. Levels are counted from the same method's conduction edge in the perfect cell, with its atoms at rest, so a negative one is in the gap and a positive one in the band. That edge is at Γ, from a 2×2×2 mesh. Electrons that spread over more than a quarter of the atoms are the band's, and give no value. Atoms' shares and charges, lengths and harmonic wavenumbers are r²SCAN's. A free energy adds the ideal gas and three modes for each atom that comes or goes, and no other change in the film's vibrations or edges. To see whether the glass itself had relaxed, each full shell's form was undone, with any missing O put back in the best of up to 25 holes. A form one hop away wasn't, and may include such a gain. It's the end of one of the lowest few hops, and others may end lower. In, Ga and Zn count as bonded to O within 2.65, 2.35 and 2.5 Å, and to H within 2.45, 2.2 and 2.25. A bond to O is broken or made if it passes that by 0.15 Å on both sides. Coordinates are in Å from the O, the vacant site, the H or the middle of two H.", "film's_making": "The film is modelled by 8 cubic, periodic and stoichiometric cells of 180 atoms, with no surface and no hydrogen of their own. A learned potential cooled each from a melt, at 10 K/ps from 1,900 to 700 K, at no pressure. r²SCAN relaxed the cells to zero pressure, though a cube keeps a shear stress of about 1 GPa, and aged them: it put a vacancy (neutral, and +2) or a proton at each O, or a hydride beside each metal atom, relaxed, undid that and relaxed again, and kept any form that was over 0.04 eV lower with no O–O or metal–metal bond. A wider search can still find lower ones. A sputtered or ALD film isn't made so, and its structure may differ.", "known_errors": "At 34 sites r²SCAN's search was repeated with twice the effort and another seed. Of their 60 forms, 49 kept their energy within 0.05 eV. Seven came out lower, by up to 0.4 eV (about 30% of r²SCAN's gap), and four higher, by up to 0.75. Forms in five compositions were relaxed again in cells eight times as large, in r²SCAN at the lower cutoff and with no new search. Some bare vacancies then gave their electrons to the band, and fell by 0.4 to 1.5 eV (30% of r²SCAN's gap or more), so the small cell can hold forms that a film wouldn't. They were all three neutral ones whose filled level lay within 0.3 eV of the conduction edge, three of 13 from there to 0.7, and seven of nine at +1 within 0.6, but none of 13 deeper forms. With electrons kept at the defect, 39 levels moved by 0.05 eV (root mean square; 4% of that gap), and 81 formation energies by 0.06, but 20 others, in which more than five atoms move over 0.5 Å, by 0.18 (15%). At the same structures, 16 r²SCAN levels differed in VASP by 0.04 eV, and 40 formation energies by 0.07 (root mean squares; 3 and 5% of the gap). From each method's conduction edge, 29 levels lay on average 0.57 eV higher in r²SCAN than in the RPA with G₀W₀'s edge, and 0.40 higher in HSE06 (19 and 14% of G₀W₀'s gap). DD-PBE0's and HISS's differed from the RPA's by 2 and 5% of it (root mean squares), though their gaps are 17% wider. Where the ionised vacancy barely stays at its site, how far it settles depends on the search. ", "lab_check": "We found no measured thermodynamic level or formation energy of this defect in an amorphous film, so those and their trends with composition are unchecked. In crystalline ZnO, each method makes the vacancy deep, with no stable +1 charge, as is observed. Its filled level's depth there was 32% (1.0 eV) less than its absorption peak's energy in HSE06, which misses our bar of 0.8 eV, and 9 to 11% less in DD-PBE0 and HISS. With no bar set, 53 neutral vacancies' filled levels in amorphous InGaZnO₄ were compared with the mean optical depths of states in two sorts of transistor, which were put down to vacancies only by comparison with DFT. On average HSE06's were 17 and 31% too shallow, DD-PBE0's 36 and 13% too deep, and HISS's within 15%. HSE06's gap of amorphous InGaZnO₄ is 21% under measured ones, and DD-PBE0's and HISS's are 8 to 9% over.", "cell": {"atoms": "Ga72 O108", "side_Å": 12.88, "film's_density_g/cm³": 5.26}, "site": "cell 2, site 114 (Ga4), an O that was chosen at random, apart from its cell's others", "that_O_in_the_perfect_film": {"its_metals_(and_how_many_O_each_has)": "Ga at 1.83 Å (4 O), Ga at 2.00 Å (6 O), Ga at 2.06 Å (5 O), Ga at 2.13 Å (5 O)", "Bader_charge_e": -1.34, "electron's_potential_energy_over_the_mean_at_O_eV": -0.11, "atoms_within_3.5_Å_xyz": "O 0.00 0.00 0.00; Ga -1.79 -0.40 0.01; Ga 1.17 -1.46 -0.69; Ga 0.57 1.46 -1.33; Ga 1.47 0.82 1.30; O 2.46 -0.46 0.27; O 1.07 -0.22 -2.28; O 0.97 2.36 0.38; O -0.38 -2.54 -0.99; O 0.79 -0.18 2.71; O -2.02 -1.96 0.96; O -2.65 0.72 1.21; O -0.91 2.36 -1.72; O -2.78 0.01 -1.48; O 1.24 -2.77 1.11; Ga -0.59 -3.20 0.79"}, "cell's_gap_eV": {"r²SCAN": 2.5, "HSE06": 3.67, "DD-PBE0": 4.98, "HISS": 4.73, "HSE06, relaxed": 3.7}, "calculated_static_permittivity_in_the_correction": 11.1, "charges": [{"charge": "+2", "starting_structures": "28", "film's_change": {"furthest_move": "O by 0.91 Å", "move_over_0.5_Å": "2 O and 1 Ga", "bonds_broken": "2 Ga–O", "bonds_made": "2 Ga–O"}, "atoms_within_3.5_Å_xyz": "O -0.49 -1.78 -0.51; Ga 1.33 -1.58 -0.59; Ga -2.03 -0.76 -0.14; O 0.94 -0.17 -2.02; Ga 0.65 1.61 -1.47; O 0.83 2.13 0.34; Ga 1.66 0.90 1.41; O 2.45 -0.44 0.33; O -2.40 0.65 1.03; O 0.79 -0.20 2.60; O -0.91 2.37 -1.74; O -2.84 -0.05 -1.62; O 1.29 -2.85 0.99; Ga -0.69 -3.15 0.85; O -2.44 -2.18 0.93", "formation_energy_eV": {"r²SCAN": 5.06, "HSE06": 5.41, "DD-PBE0": 6.61, "HISS": 6.61, "HSE06, relaxed": 5.46}, "of_which_the_images'_correction_in_r²SCAN_eV": 0.47}, {"charge": "+1", "starting_structures": "5, of which 1 gave electrons to the conduction band", "trapped_electrons": {"of_the_highest_filled_level": "Ga with 3 O has 38% (and gains 0.58 e)"}, "film's_change": {"furthest_move": "O by 0.38 Å"}, "trapped_electrons'_Kohn–Sham_level_eV": {"r²SCAN": -1.32, "HSE06": -1.98, "DD-PBE0": -3.13, "HISS": -2.67, "HSE06, relaxed": -1.96}, "formation_energy_eV": {"r²SCAN": 4.91, "HSE06": 5.04, "DD-PBE0": 5.68, "HISS": 5.79, "HSE06, relaxed": 5.06}, "of_which_the_images'_correction_in_r²SCAN_eV": 0.14}, {"charge": "0", "starting_structures": "35, of which 3 gave electrons to the conduction band", "trapped_electrons": {"of_the_highest_filled_level": "Ga with 3 O has 32% (and gains 0.97 e), Ga with 5 O has 7% (and gains 0.17 e)", "closest_of_those_metals": "Ga–Ga at 2.87 Å, against 3.22 in the perfect film"}, "film's_change": {"furthest_move": "O by 0.65 Å", "move_over_0.5_Å": "1 O"}, "atoms_within_3.5_Å_xyz": "Ga -1.40 -0.31 0.04; Ga 1.10 -1.49 -0.69; Ga 0.54 1.50 -1.40; Ga 1.54 0.86 1.38; O 0.83 2.20 0.37; O 0.97 -0.21 -2.18; O 2.35 -0.46 0.29; O 0.77 -0.17 2.70; O -0.34 -2.66 -1.07; O -1.92 -1.95 0.93; O -2.52 0.64 1.28; O -2.81 0.16 -1.26; O -0.91 2.43 -1.81; O 1.19 -2.79 1.10; Ga -0.62 -3.25 0.70", "trapped_electrons'_Kohn–Sham_level_eV": {"r²SCAN": -1.2, "HSE06": -1.86, "DD-PBE0": -2.96, "HISS": -2.44, "HSE06, relaxed": -1.9}, "formation_energy_eV": {"r²SCAN": 4.29, "HSE06": 4.11, "DD-PBE0": 4.24, "HISS": 4.59, "HSE06, relaxed": 4.11}, "a_lower_form_one_hop_away": {"hop": "the vacancy moves", "barrier_in_r²SCAN_eV": 1.23, "formation_energy_eV": {"r²SCAN": 4.21, "HSE06": 3.98, "DD-PBE0": 4.06, "HISS": 4.27, "HSE06, relaxed": 3.98}}}], "level_(+2/0)_from_the_conduction_edge_eV": {"r²SCAN": -0.38, "HSE06": -0.65, "DD-PBE0": -1.19, "HISS": -1.01, "HSE06, relaxed": -0.67}, "that_level_with_the_lower_forms_one_hop_away_eV": {"r²SCAN": -0.42, "HSE06": -0.71, "DD-PBE0": -1.28, "HISS": -1.17, "HSE06, relaxed": -0.74}, "stable_charge_at_the_conduction_edge,_before_any_hop": {"r²SCAN": "0", "HSE06": "0", "DD-PBE0": "0", "HISS": "0", "HSE06, relaxed": "0"}, "those_methods_agree_on_it": true, "levels_with_every_charge_at_the_chosen_site_eV": {"(+2/+1)": {"r²SCAN": -0.14, "HSE06": -0.38, "DD-PBE0": -0.94, "HISS": -0.83, "HSE06, relaxed": -0.4}, "(+1/0)": {"r²SCAN": -0.62, "HSE06": -0.93, "DD-PBE0": -1.44, "HISS": -1.2, "HSE06, relaxed": -0.95}}, "correlation_energy_U_there,_the_second_electron's_level_less_the_first's_eV": {"r²SCAN": -0.48, "HSE06": -0.55, "DD-PBE0": -0.5, "HISS": -0.37, "HSE06, relaxed": -0.56}, "note_on_the_runs": "A run of rough relaxations has up to four, with the time of all and the steps of the longest.", "run_times": ["rough r²SCAN relaxations of a search, in our DFT code, 23 runs (179 to 180 atoms): 33 to 371 s each on 8 vCPUs (AMD EPYC, Intel Xeon).", "relaxations with a learned potential, and not DFT, 2 runs (179 atoms): 3 s each on one shared H100.", "r²SCAN relaxation and single point, in our DFT code, 5 runs (179 to 180 atoms): 251 to 372 s each on 8 vCPUs (AMD EPYC).", "single points in HSE06, DD-PBE0, HISS, with the search for lower states, in our DFT code, 4 runs (179 to 180 atoms): 35 to 81 s each on one H200.", "HSE06 relaxation and single point, in our DFT code, 4 runs (179 to 180 atoms): 20 to 53 s each on one H200.", "rough r²SCAN relaxations of a search, in our DFT code, 2 runs (179 atoms): 145 to 226 s each on 4 vCPUs (AMD EPYC).", "the molecule O₂ in each method, in our DFT code (2 atoms): 46 s on one H200.", "r²SCAN force constants by finite differences, in our DFT code (180 atoms): 263 s on 8 vCPUs (AMD EPYC).", "single points in r²SCAN, HSE06, DD-PBE0, HISS, with the search for lower states, in our DFT code (180 atoms): 117 s on one H200.", "single points in HSE06, with the search for lower states, in our DFT code (180 atoms): 35 s on one H200."]}